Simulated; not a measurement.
{"formula": "NbVO4", "space_group": "I4_1md", "property": "surface energy and band edges", "of": {"face": "(3 1 0)", "terminations": ["2 O, with 2 O at 0.21 Å, NbV at 0.42 Å and 2 O at 0.84 Å beneath it as cut", "2 O, with NbV at 1.26 Å beneath it as cut"]}, "method": {"name": "r²SCAN+U (U = 1 eV on V) on a slab", "program": "dft", "known_error": "Magnets with a gap are untested, and on ten faces of other crystals ionisation energies were on average 0.8 eV too low in r²SCAN and 0.4 eV off in HSE06, and up to 1.7 and 1.1 too low. No slab in those tests had a U."}, "notes": ["The slab was started in the crystal's magnetic order, and no other was tried at the face.", "The band edges are the crystal's own, and leave out the face's states in the gap, which either side may hold.", "The moments are sizes, for each element's outermost atoms, however deep those lie. Each is within a sphere whose radius is about 0.4 of its atom's shortest bond, so a change in that bond at the face changes the value by that alone.", "The cut isn't flat, but goes round some atoms.", "The cut breaks 6.3 Nb–O (2.00 Å) and 6.3 V–O (1.98 Å) bonds per nm², for the two new faces together.", "The slab's two sides differ, so its energy and stress are their means, and any pair of numbers is in the order of the terminations.", "The slab is bare and stoichiometric. A learned potential (PET-OMat) chose its cut and starting positions, from which r²SCAN+U relaxed it, with its middle held. A reconstruction may have been missed.", "The remaining notes are on the crystal's structure and ground state.", "In our tests on oxides, the gap in r²SCAN with a U missed measured ones by 0.5 eV on average, and was about as often too wide as too narrow.", "r²SCAN+U can choose the wrong magnetic order, or give one to a crystal that really has none."], "caution": "Some of these results are doubtful; see the notes after them.", "values": {"mean_surface_energy_J_per_m2": 1.17, "ionisation_energy_eV": [6.07, 5.99], "electron_affinity_eV": [4.97, 4.88], "filled_surface_states_above_valence_top_eV": 0.64, "mean_tensile_surface_stress_averaged_over_directions_N_per_m": 0.7, "outer_atoms_move_out_from_slab_middle_A": [{"O": 0.25}, {"O": -0.09}], "moment_within_spheres_of_topmost_atoms_μB": [{"V": 1.45}, {"V": 1.5}], "their_moment_within_spheres_in_the_crystal_μB": [{"V": 1.52}, {"V": 1.52}]}, "structure": {"cell": {"a": 6.623, "c": 6.068}, "sites": [["Nb", "4a", 0, 0, 0], ["V", "4a", 0, 0, 0.4876], ["O", "8b", 0, 0.2984, 0.4788], ["O", "8b", 0, 0.302, 0.99]], "relaxed_in": "r²SCAN+U (U = 1 eV on V)", "starting_structure": "a guess, made by putting other elements into another crystal's structure, and relaxing or resizing it with learned potentials", "slab": {"atoms": 96, "thickness_A": 16.8, "surface_cell": {"a": 6.07, "b": 10.9, "gamma": 106.2}}}, "ground_state": {"method": "r²SCAN+U", "program": "dft", "energy_above_hull_meV_per_atom": 5, "magnetic_order": "ferromagnetic"}, "notes_on_the_results": {"notes": ["A calculation of the band edges in HSE06 failed.", "In the slab's middle, the orbitals that have a U started from the crystal's own filling. Near its faces they went on from a thinner slab's, which had started from that too. The free atoms were slightly shaken. Some or all of the outer V ions ended in another filling than the crystal's. The outer ions' other fillings weren't searched, and one may lie lower.", "The remaining notes are on the crystal's structure and ground state.", "The crystal lies 5 meV per atom above another structure of this formula, one from OQMD in space group C2/m."]}, "run_times": {"this_property": ["The learned potential PET-OMat, first guess at the structure, which DFT may not use (12 atoms): 10 s on 4 vCPUs (AMD EPYC).", "The learned potential PET-OMat, screening and relaxations of candidate slabs, 3 runs (at most 96 atoms): from 68 s (1 face) to 5.7 min (13 faces) on 16 vCPUs (AMD EPYC), summing to 8.2 min.", "r²SCAN+U relaxation in a fixed cell, 11 runs (spin-polarised): from 19 s (12 atoms, 96 k-points, 5 steps) to 10 min (96 atoms, 12 k-points, cell with vacuum, 10 steps) on 16 vCPUs (AMD EPYC), summing to 29 min.", "r²SCAN+U single point, 5 runs (12 atoms, spin-polarised): from 11 s (128 k-points) to 67 s (255 k-points) on 4 vCPUs (AMD EPYC), summing to 2.9 min.", "r²SCAN+U single point, 11 runs (spin-polarised): from 22 s (36 atoms, 9 k-points, cell with vacuum) to 7.1 min (96 atoms, 8 k-points, cell with vacuum) on 16 vCPUs (AMD EPYC), summing to 22 min.", "r²SCAN+U single point (96 atoms, 45 k-points, spin-polarised, cell with vacuum): 52 min on 32 vCPUs (Intel Xeon).", "r²SCAN+U single point with band energies, 3 runs (spin-polarised, cell with vacuum): from 3.0 min (60 atoms, 16 k-points, bands at 38 k-points) to 5.0 min (72 atoms, 25 k-points, bands at 20 k-points) on 16 vCPUs (AMD EPYC), summing to 13 min.", "r²SCAN+U single point with band energies (12 atoms, 4×4×4 k-mesh, bands at 1 k-point, spin-polarised): 8 s on 4 vCPUs (AMD EPYC).", "HSE06 single point with band energies (12 atoms, 4×4×4 k-mesh, bands at 8 k-points, spin-polarised): 52 s on 16 vCPUs (Intel Xeon).", "HSE06 single point, 2 runs (9 k-points, spin-polarised, cell with vacuum): 16 min (36 atoms) and 3.2 h (48 atoms) on 16 vCPUs (AMD EPYC).", "HSE06 single point, with its SCF unconverged (60 atoms, 6 k-points, spin-polarised, cell with vacuum): 9.2 min on 16 vCPUs (AMD EPYC).", "HSE06 single point, unfinished (60 atoms, 6 k-points, spin-polarised, cell with vacuum): 6.3 h on 16 vCPUs (AMD EPYC).", "Together these used 205 vCPU-hours.", "These runs were for 3 cuts of its faces together."]}}